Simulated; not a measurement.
{"material": "amorphous SiO₂/largely crystalline HfO₂ with an oxide layer of 75% La and 25% Hg", "family": "dipole layers between amorphous silica and largely crystalline hafnia", "design": {"dopant": "La", "codopant": "Hg", "share": 25}, "added_cations_1e14_per_cm2": {"Hg": 1.81, "La": 5.44}, "method": "Learned potentials made this structure. NEP89 quenched the two films, and PET-MAD relaxed them, and then, with every mass set to 25 u, melted the middle of the stack at 5000 K, held it at 3200 K for 4.5 ps, cooled it to 1400 K in 9 ps and then to 100 K, and relaxed it. r²SCAN at 500 eV (PAW, Γ point, dipole correction) then relaxed it for up to 12 steps, towards 0.12 eV/Å. Atoms tagged 0 stayed where the potentials put them, and those tagged 2 moved as one body. The undoped stacks' and crystalline oxides' values were calculated beforehand in the DFT code, with the same PAW files. A threshold shift is the vacuum step of a blank, which is the same stack with a layer of HfO₂, less this stack's.", "check_against_measurements": "This method missed its check: for six elements, differences between mean shifts were 0.32 V off, where 0.25 was allowed and predicting no change gives 0.44. That supports a large change's direction, and not its size. The other quantities are unchecked. No measured shift was compared for Hg.", "limits": "There is no silicon channel, gate metal or fixed charge, and the layer was put at the interface by hand. The potentials have no explicit long-range electrostatics. PET-MAD's energies favour large dipoles more than r²SCAN's do, so it probably exaggerates differences between layers. The slab's free faces can set its gap. The melt's height is fixed by an assumed volume for each oxide, which the added thickness mostly repeats.", "note": "This is one small glass. Its step scatters from glass to glass by 0.6 to 1.2 V, depending on the layer, so only the mean of many is a prediction. A state's shares are as the DFT code divides it among the atoms, and another division would give other shares.", "zero_of_the_shifts": "The blank only adds HfO₂ to HfO₂, which should shift nothing, yet its vacuum step lies 0.26 ± 0.05 V from that of the stack with no layer, for an unknown cause. So the zero of these shifts is unsure by about that much, and those from the blank were mostly more negative than the measured ones.", "threshold_shift_of_all_cells_V": {"mean": -0.756, "standard_error": 0.068, "cells": 102, "mean_from_the_stack_with_no_layer": -0.483}, "r2SCAN": {"vacuum_step_hafnia_less_silica_eV": -1.088, "slab_gap_eV": 3.478, "highest_filled_state_shares": {"Si": 0.01, "O": 0.9, "Hf": 0.0, "La": 0.03, "Hg": 0.06}, "lowest_empty_state_shares": {"Si": 0.08, "O": 0.57, "Hf": 0.02, "La": 0.06, "Hg": 0.28}, "threshold_shift_V": -0.308, "largest_force_left_eV_per_angstrom": 0.105, "dopants": {"Hg": {"effective_coordination_number": 2.03, "oxygen_bond_angstrom": 2.034, "share_of_its_oxygens_on_Si": 0.75, "share_of_its_oxygens_on_Hf": 0.0}, "La": {"effective_coordination_number": 5.05, "oxygen_bond_angstrom": 2.424, "share_of_its_oxygens_on_Si": 0.19, "share_of_its_oxygens_on_Hf": 0.81}}, "Si_O_Si_bridges": 44, "oxygens_on_one_Si": 8, "O_O_bonds": 0}, "structure_from_the_learned_potentials": {"cell_angstrom": [10.5, 10.5, 29.0], "elements": "Si O O Si O O O O O O O O O O Si O O O O Si O Si O Si O O O Si O O Si O Si Si O O O O O Si O O Si Si Si Si Si O O O O O O Si Si O O O Si Si Si Si O O O O O O Si Si O O O O Hf O O Hf Hf O O Hf O O O O O Hf Hf O O Hf Hf O O Hf O O O O O Hf O O O Hf Hf Hf O O Hf O O O Hf O O O O O O O O Hf O Hf Hf Hf Hf O O O O O O O O Hf Hf Hf Hf O O O O O O O O La La Hg La O O O Hg La O La La O O", "tags": "1001111100110100100000001010110110011001000101000001100100111100111110012212212222211111122211212111212122211212122211221122112121112212122211111111111111111111111", "positions_angstrom": [[5.202, 5.134, 9.754], [6.033, 1.217, 6.126], [3.886, 8.082, 8.442], [4.364, 5.478, 14.091], [0.282, 2.11, 11.105], [3.419, 8.458, 11.495], [0.005, 0.565, 9.075], [6.574, 4.412, 10.272], [4.447, 2.524, 7.853], [1.002, 2.716, 5.089], [3.769, 4.558, 12.9], [7.029, 1.862, 10.392], [8.086, 0.843, 7.812], [1.582, 7.963, 9.66], [3.244, 1.565, 8.382], [6.092, 9.52, 7.658], [1.482, 4.174, 11.746], [9.304, 9.105, 7.861], [6.905, 5.936, 5.855], [1.547, 9.244, 5.693], [5.449, 5.414, 8.105], [9.769, 4.477, 8.322], [0.288, 3.91, 7.222], [2.596, 6.413, 5.816], [9.438, 6.351, 12.892], [10.462, 9.365, 5.414], [8.238, 10.07, 10.102], [6.982, 0.121, 6.828], [5.114, 9.408, 14.745], [3.89, 4.213, 10.243], [2.14, 1.703, 5.704], [8.938, 3.767, 11.374], [4.68, 7.498, 11.935], [4.805, 9.402, 8.629], [7.857, 9.764, 5.76], [8.66, 3.361, 8.869], [6.119, 8.017, 12.38], [8.753, 5.523, 7.632], [1.642, 5.239, 5.218], [3.098, 3.801, 11.639], [5.622, 3.816, 5.954], [9.032, 7.354, 5.797], [8.516, 5.862, 6.068], [10.164, 7.724, 13.394], [4.952, 2.414, 6.302], [1.048, 0.989, 10.23], [9.152, 8.893, 6.226], [4.192, 6.049, 5.797], [2.104, 0.169, 5.152], [2.278, 7.878, 5.111], [9.487, 4.816, 5.207], [2.427, 1.731, 9.754], [1.481, 10.214, 11.126], [5.515, 5.344, 6.469], [2.284, 7.912, 8.193], [5.537, 9.932, 10.037], [2.138, 6.531, 7.371], [2.01, 1.713, 7.34], [9.055, 10.423, 8.754], [1.826, 8.608, 11.151], [0.063, 3.746, 10.999], [7.782, 3.307, 10.24], [3.814, 0.082, 8.22], [1.738, 9.137, 7.297], [0.167, 4.694, 9.661], [0.874, 7.967, 12.272], [4.95, 6.472, 10.667], [6.766, 0.12, 12.276], [6.856, 0.223, 10.693], [0.465, 4.179, 5.632], [3.65, 2.209, 5.355], [8.756, 4.173, 16.213], [7.315, 10.107, 23.844], [2.068, 3.096, 23.862], [7.261, 8.365, 19.798], [2.068, 10.1, 23.85], [4.511, 6.593, 23.911], [1.999, 1.339, 19.706], [5.94, 3.096, 22.37], [9.755, 3.1, 23.908], [7.315, 3.103, 23.838], [0.695, 10.101, 22.378], [9.757, 6.603, 23.902], [7.321, 5.047, 18.755], [5.36, 4.02, 17.474], [1.692, 10.112, 14.981], [8.625, 1.845, 17.805], [6.978, 9.261, 13.768], [8.727, 4.894, 20.083], [2.067, 6.603, 23.86], [4.511, 3.09, 23.906], [0.697, 3.102, 22.387], [1.545, 4.868, 19.409], [8.864, 2.957, 20.334], [10.08, 4.85, 22.092], [6.01, 9.328, 16.555], [2.104, 8.348, 21.898], [0.618, 10.249, 20.248], [5.989, 9.986, 20.235], [5.797, 0.654, 17.601], [7.352, 8.35, 21.893], [10.472, 8.365, 19.327], [10.078, 8.352, 22.086], [0.886, 6.596, 20.24], [2.107, 4.853, 21.905], [8.61, 8.351, 23.475], [3.359, 1.343, 23.483], [5.099, 1.167, 19.348], [10.102, 4.806, 18.644], [7.353, 4.858, 21.889], [3.478, 3.832, 16.859], [4.51, 10.093, 23.908], [1.679, 8.343, 18.342], [9.756, 10.101, 23.901], [8.606, 1.351, 23.472], [7.35, 1.351, 21.886], [3.455, 2.362, 18.691], [5.799, 6.69, 20.256], [10.079, 1.354, 22.088], [4.824, 1.344, 22.086], [4.217, 8.582, 17.193], [3.517, 5.418, 15.475], [4.829, 4.847, 22.095], [3.359, 8.343, 23.484], [5.716, 3.012, 20.21], [5.423, 4.797, 19.335], [8.607, 4.85, 23.475], [9.327, 1.202, 19.568], [5.941, 10.096, 22.376], [8.823, 7.039, 19.857], [7.262, 7.904, 15.392], [7.517, 10.498, 15.47], [2.103, 1.355, 21.898], [4.827, 8.344, 22.093], [6.951, 2.534, 13.93], [7.317, 6.602, 23.854], [5.91, 5.157, 14.392], [0.698, 6.601, 22.383], [5.946, 6.597, 22.38], [3.362, 4.844, 23.488], [10.168, 3.083, 17.071], [1.562, 4.032, 17.44], [3.493, 0.005, 19.72], [1.168, 3.135, 20.324], [3.466, 5.402, 18.94], [3.589, 2.461, 15.526], [0.49, 1.477, 18.386], [8.698, 9.776, 19.579], [9.659, 8.303, 17.507], [9.87, 9.867, 15.768], [1.967, 1.619, 14.206], [7.648, 5.697, 13.501], [6.925, 2.47, 16.086], [9.098, 8.99, 13.511], [0.104, 1.94, 15.52], [4.056, 6.943, 13.395], [5.273, 2.228, 12.968], [2.854, 8.245, 15.391], [0.346, 7.678, 14.868], [3.578, 8.154, 19.422], [8.33, 6.456, 16.885], [6.736, 8.015, 17.955], [3.342, 2.246, 12.121]]}, "structure_after_r2SCAN": {"cell_angstrom": [10.5, 10.5, 29.0], "elements": "Si O O Si O O O O O O O O O O Si O O O O Si O Si O Si O O O Si O O Si O Si Si O O O O O Si O O Si Si Si Si Si O O O O O O Si Si O O O Si Si Si Si O O O O O O Si Si O O O O Hf O O Hf Hf O O Hf O O O O O Hf Hf O O Hf Hf O O Hf O O O O O Hf O O O Hf Hf Hf O O Hf O O O Hf O O O O O O O O Hf O Hf Hf Hf Hf O O O O O O O O Hf Hf Hf Hf O O O O O O O O La La Hg La O O O Hg La O La La O O", "tags": "1001111100110100100000001010110110011001000101000001100100111100111110012212212222211111122211212111212122211212122211221122112121112212122211111111111111111111111", "positions_angstrom": [[5.211, 5.143, 9.728], [6.033, 1.217, 6.126], [3.886, 8.082, 8.442], [4.449, 5.558, 13.94], [0.261, 2.084, 11.073], [3.483, 8.528, 11.386], [0.018, 0.539, 9.055], [6.588, 4.433, 10.26], [4.447, 2.524, 7.853], [1.002, 2.716, 5.089], [3.731, 4.662, 12.808], [7.003, 1.89, 10.263], [8.086, 0.843, 7.812], [1.575, 7.96, 9.649], [3.244, 1.565, 8.382], [6.092, 9.52, 7.658], [1.517, 4.109, 11.684], [9.304, 9.105, 7.861], [6.905, 5.936, 5.855], [1.547, 9.244, 5.693], [5.449, 5.414, 8.105], [9.769, 4.477, 8.322], [0.288, 3.91, 7.222], [2.596, 6.413, 5.816], [9.492, 6.28, 12.613], [10.462, 9.365, 5.414], [8.231, 10.081, 10.086], [6.982, 0.121, 6.828], [5.309, 9.425, 14.545], [3.892, 4.233, 10.16], [2.14, 1.703, 5.704], [8.945, 3.749, 11.319], [4.739, 7.563, 11.824], [4.805, 9.402, 8.629], [7.857, 9.764, 5.76], [8.66, 3.355, 8.821], [6.213, 8.084, 12.118], [8.753, 5.523, 7.632], [1.642, 5.239, 5.218], [3.139, 3.828, 11.571], [5.622, 3.816, 5.954], [9.032, 7.354, 5.797], [8.516, 5.862, 6.068], [10.179, 7.628, 13.217], [4.952, 2.414, 6.302], [1.043, 0.966, 10.223], [9.152, 8.893, 6.226], [4.192, 6.049, 5.797], [2.104, 0.169, 5.152], [2.278, 7.878, 5.111], [9.487, 4.816, 5.207], [2.423, 1.712, 9.755], [1.47, 10.197, 11.137], [5.515, 5.344, 6.469], [2.284, 7.912, 8.193], [5.531, 9.97, 10.013], [2.138, 6.531, 7.371], [2.01, 1.713, 7.34], [9.059, 10.423, 8.747], [1.876, 8.6, 11.128], [0.076, 3.72, 10.978], [7.788, 3.319, 10.193], [3.814, 0.082, 8.22], [1.738, 9.137, 7.297], [0.171, 4.688, 9.65], [1.031, 7.874, 12.276], [4.943, 6.483, 10.602], [6.769, 0.254, 12.206], [6.848, 0.272, 10.624], [0.465, 4.179, 5.632], [3.65, 2.209, 5.355], [9.094, 4.222, 15.863], [7.682, 10.183, 23.488], [2.434, 3.172, 23.506], [7.641, 8.455, 19.442], [2.435, 10.176, 23.494], [4.878, 6.669, 23.555], [2.334, 1.408, 19.365], [6.307, 3.172, 22.014], [10.122, 3.176, 23.552], [7.682, 3.179, 23.482], [1.062, 10.177, 22.022], [10.124, 6.679, 23.546], [7.681, 5.163, 18.401], [5.717, 4.044, 17.157], [1.836, 9.925, 14.858], [8.979, 1.838, 17.374], [7.108, 9.242, 13.504], [9.09, 4.987, 19.706], [2.434, 6.679, 23.504], [4.878, 3.167, 23.55], [1.064, 3.178, 22.031], [1.887, 4.947, 19.056], [9.186, 3.037, 19.912], [10.447, 4.927, 21.736], [6.251, 9.395, 16.289], [2.471, 8.424, 21.542], [1.032, 10.272, 19.878], [6.324, 10.039, 19.888], [6.096, 0.747, 17.298], [7.719, 8.426, 21.537], [10.845, 8.429, 18.999], [10.445, 8.428, 21.73], [1.259, 6.668, 19.92], [2.474, 4.929, 21.549], [8.977, 8.427, 23.119], [3.726, 1.419, 23.127], [5.434, 1.231, 19.043], [10.456, 4.945, 18.267], [7.72, 4.934, 21.533], [3.814, 3.816, 16.613], [4.877, 10.169, 23.552], [2.041, 8.164, 17.94], [10.124, 10.177, 23.545], [8.974, 1.427, 23.116], [7.717, 1.428, 21.53], [3.789, 2.407, 18.348], [6.124, 6.795, 19.898], [10.446, 1.43, 21.732], [5.191, 1.42, 21.731], [4.545, 8.638, 17.087], [3.664, 5.51, 15.359], [5.196, 4.923, 21.739], [3.726, 8.419, 23.128], [6.057, 3.091, 19.862], [5.797, 4.873, 18.979], [8.974, 4.927, 23.119], [9.654, 1.281, 19.17], [6.308, 10.173, 22.02], [9.208, 7.136, 19.514], [7.494, 7.956, 15.099], [7.696, 10.601, 15.14], [2.47, 1.432, 21.542], [5.194, 8.421, 21.737], [7.298, 2.828, 13.557], [7.684, 6.678, 23.498], [5.972, 5.146, 14.194], [1.065, 6.678, 22.027], [6.313, 6.673, 22.025], [3.729, 4.92, 23.132], [10.52, 3.141, 16.691], [1.887, 4.05, 17.128], [3.829, 0.072, 19.414], [1.503, 3.216, 19.968], [3.823, 5.426, 18.611], [3.965, 2.477, 15.256], [0.833, 1.552, 18.041], [9.054, 9.878, 19.34], [10.008, 8.545, 17.229], [9.988, 10.0, 15.42], [2.395, 1.39, 14.028], [7.741, 5.518, 13.255], [7.232, 2.544, 15.75], [9.22, 8.974, 13.177], [0.487, 1.989, 15.164], [4.185, 7.036, 13.296], [5.53, 2.453, 12.767], [2.881, 8.083, 15.61], [0.128, 7.501, 14.781], [3.948, 8.197, 19.269], [8.787, 6.594, 16.462], [7.155, 8.124, 17.61], [3.564, 2.302, 12.011]]}, "run_times": ["melt and quench of 2 cells with the learned potential PET-MAD, 64 runs (163 atoms): 2,840 to 6,545 s each on 4 vCPUs (AMD EPYC, Intel Xeon).", "r²SCAN relaxation, 112 runs (163 atoms): 130 to 1,193 s each on 16 vCPUs (AMD EPYC, Intel Xeon).", "HSE06 single point, 4 runs (163 atoms): 837 to 1,008 s each on 16 vCPUs (Intel Xeon)."]}